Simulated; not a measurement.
{"material": "amorphous Al₀.₇Ti₀.₃O₁.₆₅ on monolayer WS₂", "family": "amorphous insulators on monolayer channels", "design": {"channel": "WS2", "host": "Al", "guest": "Ti", "share": 0.3, "nitrogen": 0}, "what": "one periodic stack of amorphous Al₀.₇Ti₀.₃O₁.₆₅ and monolayer WS₂, with two interfaces", "formula": "Al34Ti15W12H8O85S24", "method": "A stack is periodic, with one perfect trigonal prismatic sheet of 12 formula units between the two faces of a film of the insulator. The film was melted and quenched alone by the learned potential PET-MAD, with every mass set to 25 u, and four hydrogens on each face, which extra anions balance (two H₂O in an oxide). Restraints kept it within 21 Å, the anions apart, and each hydrogen on an anion near its face. That potential, with D3's dispersion, laid the sheet on the film and set the stack's height. Then r²SCAN+rVV10 relaxed its atoms for up to about eight steps at Γ, and r²SCAN at one other k-point lined up the sheet and the film's middle by the potentials at their atoms. The insulator's edges are medians over 6 cells of the glass alone, which PET-MAD quenched and r²SCAN relaxed. They are from PBE0 with 1/ε∞ of exact exchange, in one snapshot of PET-MAD's zero-point and 300 K vibrations. The sheet is cut from the 2H crystal, as r²SCAN+rVV10 relaxes that. Its edges are the free sheet's in HSE06, each moved as spin–orbit coupling moves r²SCAN's. The code is our DFT code, but for the crystal, the spin–orbit shifts and the glass's ε∞, which are VASP's.", "check_against_measurements": {"summary": "This method failed its check, against 20 barriers for holes by photoemission on MoS₂ and WS₂ of one or more layers. A change of insulator was 1.31 eV off (root mean square), where 0.5 was allowed and predicting no change gives 1.28. The values were 1.0 eV off, and the worst, one each of TiO₂ and ZnO, 2.5 eV. Three changes of channel on silica were 0.95 eV off, against 0.57. Six conduction edges by internal photoemission were from 0.4 eV too low to 1.4 eV too high. These figures are from before hydrogen was tethered to the anions in the melt. The channel's gap, which the barrier for electrons subtracts, is unchecked, as are the density, the permittivity and the bonds.", "properties": {}}, "caveats": ["The barriers rest on the dipoles of the film's faces, which the potential and the assumed amount of hydrogen set, and the standard errors leave that out. The potential feels no long-range field, and nothing keeps a film unpolarised. So a stack's barriers are for the film's middle, between faces whose own can differ by 2 eV. An insulator that is grown on a sheet may meet it quite differently, and its screening of the sheet's gap isn't included.", "A stack has a gap if r²SCAN gives it over 0.3 eV at its one k-point. The others are averaged in, and the mean is unsound if they are the majority.", "By our own rule, a cell is partly crystallised if its cations' strongest Bragg peak is over half a perfect crystal's. Glassy ones have 0.15 to 0.4 of it, and some lie between.", "The hybrid's gaps of these glasses can miss those of real films by about 2 eV either way. Silica's is 9.9 eV against a measured 8.9 (Afanas'ev and Stesmans, 2000).", "The quick quench leaves defects in some films, such as molecules of water, or silicon with under four anions."], "against_photoemission": "This very pair wasn't compared. In the check's Al₂O₃ on monolayer WS₂, the barrier for holes is 0.32 eV above one group's measured value. This design may miss by another amount.", "this_stack": {"electron_barrier_ev": 1.024, "hole_barrier_ev": 2.946, "r2scan_gap_at_one_k_point_ev": 1.741}, "mean_of_all_stacks": {"electron_barrier_ev": 0.918, "hole_barrier_ev": 3.051, "percent_with_a_gap": 100.0}, "partly_crystallised": false, "strongest_bragg_peak_of_the_cations": 0.174, "closest_pair_across_without_hydrogen": {"atoms": "S–O", "angstrom": 2.83}, "hydrogens_on_no_anion": 0, "oxygens_with_two_or_more_hydrogens": 0, "quench_ps": 13.8, "structure_from_learned_potential": {"lattice_angstrom": [[10.97, 0.0, 0.0], [-5.485, 9.5, 0.0], [0.0, 0.0, 25.814]], "sites_fractional": [["W", 0.1803, 0.689, 0.0579], ["S", 0.8464, 0.3558, 0.9973], ["S", 0.8466, 0.3549, 0.1185], ["W", 0.347, 0.0225, 0.0582], ["S", 0.0134, 0.6894, 0.9979], ["S", 0.0142, 0.6889, 0.1189], ["W", 0.1793, 0.1885, 0.0584], ["S", 0.8475, 0.8558, 0.9981], ["S", 0.8471, 0.8566, 0.119], ["W", 0.3469, 0.5243, 0.0578], ["S", 0.0142, 0.1886, 0.9974], ["S", 0.0135, 0.1898, 0.1187], ["W", 0.5139, 0.8561, 0.0577], ["S", 0.1802, 0.5225, 0.997], ["S", 0.1799, 0.5224, 0.1183], ["W", 0.5149, 0.3559, 0.0589], ["S", 0.1801, 0.022, 0.9982], ["S", 0.1816, 0.0237, 0.119], ["W", 0.6807, 0.6888, 0.0586], ["S", 0.349, 0.3569, 0.9991], ["S", 0.3461, 0.3575, 0.1176], ["W", 0.8471, 0.023, 0.0581], ["S", 0.5149, 0.6898, 0.9975], ["S", 0.5134, 0.69, 0.1185], ["W", 0.6803, 0.1891, 0.0579], ["S", 0.347, 0.8563, 0.9973], ["S", 0.3476, 0.8561, 0.1184], ["W", 0.8469, 0.5222, 0.0585], ["S", 0.513, 0.1893, 0.9977], ["S", 0.514, 0.1885, 0.1188], ["W", 0.0139, 0.8557, 0.0588], ["S", 0.68, 0.5218, 0.9981], ["S", 0.6801, 0.5219, 0.1194], ["W", 0.0133, 0.3554, 0.0577], ["S", 0.6804, 0.0227, 0.9971], ["S", 0.6797, 0.023, 0.1181], ["O", 0.6293, 0.0946, 0.3319], ["O", 0.9062, 0.658, 0.7426], ["O", 0.8729, 0.9647, 0.4838], ["O", 0.7726, 0.2225, 0.8175], ["Ti", 0.9342, 0.8244, 0.7207], ["O", 0.3029, 0.2596, 0.711], ["Al", 0.9569, 0.5346, 0.7332], ["Al", 0.9042, 0.1301, 0.6482], ["O", 0.9462, 0.6777, 0.3349], ["O", 0.8126, 0.8776, 0.7476], ["Al", 0.7667, 0.782, 0.4395], ["O", 0.9517, 0.8289, 0.5498], ["O", 0.9607, 0.2191, 0.7643], ["O", 0.525, 0.6717, 0.7461], ["Al", 0.9455, 0.2537, 0.83], ["O", 0.4243, 0.0662, 0.5565], ["O", 0.4235, 0.278, 0.6121], ["O", 0.6392, 0.317, 0.5223], ["O", 0.9037, 0.7995, 0.6488], ["O", 0.0691, 0.9942, 0.3553], ["O", 0.1562, 0.7901, 0.4107], ["O", 0.4313, 0.9434, 0.4659], ["O", 0.2256, 0.2027, 0.8986], ["O", 0.1174, 0.3761, 0.8485], ["O", 0.4136, 0.8312, 0.37], ["Ti", 0.8604, 0.0898, 0.5283], ["Al", 0.6131, 0.3446, 0.5936], ["O", 0.1607, 0.4781, 0.3771], ["Al", 0.1289, 0.2533, 0.7394], ["Al", 0.629, 0.1275, 0.2596], ["O", 0.1852, 0.192, 0.7952], ["O", 0.6306, 0.203, 0.6222], ["O", 0.671, 0.0377, 0.5299], ["O", 0.6754, 0.8879, 0.4153], ["O", 0.0792, 0.2202, 0.3209], ["O", 0.5617, 0.766, 0.3058], ["O", 0.9451, 0.7918, 0.4465], ["Al", 0.1927, 0.1853, 0.3613], ["O", 0.0617, 0.2153, 0.5334], ["O", 0.4305, 0.9617, 0.6844], ["Ti", 0.4216, 0.9811, 0.3355], ["Al", 0.8042, 0.3087, 0.6503], ["Ti", 0.5057, 0.9981, 0.623], ["O", 0.797, 0.4604, 0.6176], ["Al", 0.5575, 0.2541, 0.3976], ["O", 0.6671, 0.4166, 0.3615], ["Ti", 0.8648, 0.4987, 0.3531], ["O", 0.8221, 0.0086, 0.3237], ["Ti", 0.8102, 0.3718, 0.4817], ["O", 0.4412, 0.5269, 0.3806], ["Ti", 0.5293, 0.7271, 0.3727], ["O", 0.5144, 0.9857, 0.8748], ["Al", 0.7843, 0.1904, 0.7475], ["O", 0.246, 0.3627, 0.6118], ["O", 0.2286, 0.4345, 0.4852], ["O", 0.4089, 0.2978, 0.2162], ["O", 0.9118, 0.504, 0.4243], ["O", 0.4443, 0.0699, 0.2659], ["O", 0.6171, 0.8435, 0.8372], ["O", 0.1859, 0.6829, 0.4871], ["Al", 0.703, 0.9023, 0.2728], ["O", 0.06, 0.5395, 0.7885], ["Al", 0.3118, 0.1398, 0.5568], ["O", 0.611, 0.5007, 0.566], ["O", 0.3555, 0.7768, 0.7887], ["Al", 0.2843, 0.6026, 0.5109], ["Ti", 0.5483, 0.0853, 0.5013], ["O", 0.2206, 0.8823, 0.3125], ["O", 0.9187, 0.3913, 0.3204], ["O", 0.3877, 0.0693, 0.7739], ["Al", 0.0808, 0.8377, 0.3602], ["O", 0.652, 0.6031, 0.4657], ["Al", 0.2818, 0.476, 0.418], ["O", 0.3605, 0.8052, 0.5958], ["Al", 0.2627, 0.1093, 0.7559], ["Al", 0.4341, 0.9494, 0.7536], ["Ti", 0.181, 0.6518, 0.6266], ["O", 0.9, 0.205, 0.3979], ["O", 0.3741, 0.3232, 0.5243], ["O", 0.3767, 0.4817, 0.8368], ["Ti", 0.3993, 0.5487, 0.7044], ["Ti", 0.4753, 0.7249, 0.6133], ["O", 0.1728, 0.0655, 0.6059], ["Ti", 0.2203, 0.5585, 0.8044], ["Al", 0.0986, 0.3539, 0.5785], ["O", 0.6991, 0.6991, 0.3777], ["Al", 0.4297, 0.4516, 0.5857], ["O", 0.6627, 0.2115, 0.4392], ["O", 0.0661, 0.7126, 0.6002], ["O", 0.0622, 0.1669, 0.6772], ["O", 0.3407, 0.6558, 0.6695], ["O", 0.9407, 0.289, 0.6148], ["O", 0.2313, 0.4491, 0.7461], ["Ti", 0.8915, 0.6374, 0.581], ["O", 0.3425, 0.2363, 0.3235], ["O", 0.6576, 0.999, 0.2346], ["Al", 0.4429, 0.8166, 0.8516], ["O", 0.8585, 0.8989, 0.2516], ["O", 0.2936, 0.6615, 0.8749], ["O", 0.162, 0.534, 0.5718], ["Al", 0.0236, 0.3307, 0.3515], ["O", 0.4286, 0.6139, 0.5532], ["O", 0.6243, 0.0011, 0.7657], ["Al", 0.5636, 0.4361, 0.5], ["O", 0.9013, 0.5668, 0.5158], ["Ti", 0.3233, 0.1549, 0.2623], ["Al", 0.6728, 0.0426, 0.8433], ["O", 0.8219, 0.3599, 0.7184], ["O", 0.8537, 0.0996, 0.8711], ["O", 0.0703, 0.5659, 0.68], ["O", 0.7735, 0.1337, 0.6827], ["Al", 0.9901, 0.9359, 0.6049], ["O", 0.1365, 0.0635, 0.2535], ["O", 0.3807, 0.6669, 0.4434], ["O", 0.113, 0.9621, 0.7301], ["Al", 0.0156, 0.9285, 0.493], ["Al", 0.3109, 0.7842, 0.4328], ["O", 0.2188, 0.271, 0.4195], ["O", 0.4117, 0.0904, 0.3822], ["O", 0.513, 0.3554, 0.4371], ["O", 0.4994, 0.5671, 0.644], ["O", 0.1841, 0.0764, 0.5005], ["Al", 0.6506, 0.8403, 0.7702], ["Al", 0.5949, 0.5191, 0.3987], ["O", 0.6071, 0.9027, 0.6256], ["O", 0.8846, 0.0193, 0.5949], ["Al", 0.2391, 0.3083, 0.8482], ["Al", 0.208, 0.26, 0.488], ["Al", 0.9948, 0.0373, 0.2967], ["O", 0.884, 0.2814, 0.5077], ["Al", 0.0272, 0.6696, 0.4595], ["Al", 0.2419, 0.2179, 0.6469], ["O", 0.7194, 0.2967, 0.2372], ["Ti", 0.7464, 0.0586, 0.3778], ["H", 0.8174, 0.3482, 0.2463], ["H", 0.3902, 0.3746, 0.2163], ["H", 0.8842, 0.8852, 0.2173], ["H", 0.1946, 0.8196, 0.2834], ["H", 0.2871, 0.2374, 0.9278], ["H", 0.8854, 0.0426, 0.8882], ["H", 0.2844, 0.6065, 0.9053], ["H", 0.4677, 0.5109, 0.8226]]}, "structure_after_r2scan": {"lattice_angstrom": [[10.97, 0.0, 0.0], [-5.485, 9.5, 0.0], [0.0, 0.0, 25.814]], "sites_fractional": [["W", 0.241, 0.7625, 0.0623], ["S", 0.9078, 0.4288, 0.0011], ["S", 0.9071, 0.428, 0.1228], ["W", 0.4077, 0.0952, 0.0622], ["S", 0.0745, 0.7619, 0.0013], ["S", 0.0743, 0.7617, 0.1233], ["W", 0.241, 0.262, 0.0622], ["S", 0.908, 0.9289, 0.0013], ["S", 0.9072, 0.9284, 0.1223], ["W", 0.4083, 0.597, 0.0615], ["S", 0.0747, 0.2619, 0.001], ["S", 0.0743, 0.2619, 0.123], ["W", 0.5746, 0.9295, 0.062], ["S", 0.24, 0.5953, 0.0013], ["S", 0.2411, 0.5952, 0.1226], ["W", 0.5746, 0.4289, 0.062], ["S", 0.2406, 0.0941, 0.0019], ["S", 0.2409, 0.0952, 0.1229], ["W", 0.7403, 0.7616, 0.0617], ["S", 0.4083, 0.4296, 0.0015], ["S", 0.4079, 0.4314, 0.1219], ["W", 0.9076, 0.0962, 0.0619], ["S", 0.5748, 0.7635, 0.0007], ["S", 0.5744, 0.7627, 0.1227], ["W", 0.7407, 0.2621, 0.0618], ["S", 0.4073, 0.9287, 0.0013], ["S", 0.4083, 0.9289, 0.1232], ["W", 0.9078, 0.5953, 0.0622], ["S", 0.5735, 0.2616, 0.001], ["S", 0.5744, 0.2622, 0.1226], ["W", 0.0746, 0.9281, 0.0623], ["S", 0.7414, 0.5952, 0.0012], ["S", 0.7407, 0.5953, 0.1229], ["W", 0.0738, 0.428, 0.062], ["S", 0.7408, 0.0956, 0.0009], ["S", 0.7413, 0.0965, 0.1225], ["O", 0.6064, 0.0682, 0.3311], ["O", 0.8922, 0.6435, 0.7449], ["O", 0.8612, 0.9594, 0.4853], ["O", 0.7664, 0.2119, 0.8176], ["Ti", 0.9246, 0.8139, 0.7248], ["O", 0.2901, 0.2412, 0.7116], ["Al", 0.9445, 0.5223, 0.7325], ["Al", 0.8914, 0.1133, 0.6495], ["O", 0.9206, 0.6474, 0.3324], ["O", 0.8034, 0.8682, 0.7507], ["Al", 0.7418, 0.7399, 0.4342], ["O", 0.9223, 0.8048, 0.5509], ["O", 0.9526, 0.2065, 0.7644], ["O", 0.5146, 0.6655, 0.7426], ["Al", 0.9387, 0.2403, 0.8303], ["O", 0.4061, 0.0451, 0.5556], ["O", 0.4074, 0.2578, 0.6119], ["O", 0.6208, 0.2931, 0.5209], ["O", 0.8985, 0.794, 0.6541], ["O", 0.0486, 0.9626, 0.3529], ["O", 0.1358, 0.7634, 0.4066], ["O", 0.4135, 0.9141, 0.4653], ["O", 0.2745, 0.2422, 0.9007], ["O", 0.1105, 0.3671, 0.848], ["O", 0.3995, 0.8075, 0.3689], ["Ti", 0.8455, 0.0754, 0.5301], ["Al", 0.5962, 0.3234, 0.5923], ["O", 0.1335, 0.4464, 0.3769], ["Al", 0.1206, 0.2407, 0.7399], ["Al", 0.6071, 0.1078, 0.2592], ["O", 0.1824, 0.1882, 0.7978], ["O", 0.6153, 0.184, 0.6216], ["O", 0.653, 0.0185, 0.5308], ["O", 0.6591, 0.8499, 0.4135], ["O", 0.0564, 0.1899, 0.3204], ["O", 0.5435, 0.7392, 0.3035], ["O", 0.9201, 0.7661, 0.4474], ["Al", 0.1687, 0.1546, 0.3613], ["O", 0.0464, 0.1986, 0.5353], ["O", 0.4142, 0.9417, 0.6838], ["Ti", 0.3985, 0.951, 0.3332], ["Al", 0.7888, 0.2898, 0.6499], ["Ti", 0.4884, 0.9787, 0.6221], ["O", 0.7811, 0.4413, 0.6156], ["Al", 0.5319, 0.2186, 0.3959], ["O", 0.6399, 0.3801, 0.3592], ["Ti", 0.8387, 0.468, 0.3503], ["O", 0.7999, 0.9801, 0.3224], ["Ti", 0.789, 0.3467, 0.4792], ["O", 0.4152, 0.4943, 0.3787], ["Ti", 0.508, 0.6952, 0.3699], ["O", 0.5045, 0.9767, 0.8737], ["Al", 0.7763, 0.1795, 0.7479], ["O", 0.2332, 0.3457, 0.6125], ["O", 0.2112, 0.4099, 0.4842], ["O", 0.3793, 0.2916, 0.217], ["O", 0.8874, 0.4793, 0.4215], ["O", 0.4233, 0.0554, 0.2665], ["O", 0.602, 0.8286, 0.8369], ["O", 0.165, 0.6577, 0.4841], ["Al", 0.682, 0.8791, 0.2702], ["O", 0.0497, 0.5267, 0.7867], ["Al", 0.2922, 0.1171, 0.5569], ["O", 0.5906, 0.4762, 0.5633], ["O", 0.345, 0.7649, 0.7876], ["Al", 0.2649, 0.5785, 0.5087], ["Ti", 0.5282, 0.0595, 0.5001], ["O", 0.2007, 0.8428, 0.3076], ["O", 0.8933, 0.3595, 0.3189], ["O", 0.3827, 0.0598, 0.7736], ["Al", 0.0628, 0.8067, 0.3542], ["O", 0.629, 0.5676, 0.462], ["Al", 0.2575, 0.4469, 0.4166], ["O", 0.3461, 0.7894, 0.593], ["Al", 0.2557, 0.0998, 0.7587], ["Al", 0.4247, 0.9374, 0.7531], ["Ti", 0.1664, 0.6382, 0.624], ["O", 0.8724, 0.1731, 0.3964], ["O", 0.3525, 0.2963, 0.5237], ["O", 0.3689, 0.4894, 0.8313], ["Ti", 0.3869, 0.5374, 0.7027], ["Ti", 0.46, 0.7069, 0.6105], ["O", 0.1556, 0.0457, 0.6063], ["Ti", 0.2117, 0.5503, 0.8036], ["Al", 0.0858, 0.3369, 0.5802], ["O", 0.6735, 0.6581, 0.373], ["Al", 0.4139, 0.4322, 0.585], ["O", 0.6396, 0.1821, 0.4386], ["O", 0.052, 0.698, 0.5952], ["O", 0.0508, 0.153, 0.6778], ["O", 0.3244, 0.6386, 0.6663], ["O", 0.9256, 0.271, 0.6145], ["O", 0.2196, 0.4368, 0.7437], ["Ti", 0.8756, 0.6136, 0.5768], ["O", 0.3248, 0.2162, 0.3259], ["O", 0.6342, 0.9782, 0.2345], ["Al", 0.4302, 0.8068, 0.8516], ["O", 0.8409, 0.8806, 0.2487], ["O", 0.2777, 0.6549, 0.8742], ["O", 0.1457, 0.5155, 0.5705], ["Al", 0.9983, 0.2996, 0.3504], ["O", 0.4106, 0.5925, 0.5511], ["O", 0.6146, 0.9901, 0.7657], ["Al", 0.5396, 0.4047, 0.4979], ["O", 0.8837, 0.5428, 0.5129], ["Ti", 0.3091, 0.1472, 0.2629], ["Al", 0.6634, 0.0319, 0.8432], ["O", 0.8111, 0.347, 0.7174], ["O", 0.8441, 0.0828, 0.8695], ["O", 0.056, 0.559, 0.6781], ["O", 0.7609, 0.1187, 0.6833], ["Al", 0.9724, 0.9164, 0.6058], ["O", 0.1235, 0.0362, 0.2544], ["O", 0.3587, 0.639, 0.4406], ["O", 0.1029, 0.9506, 0.7362], ["Al", 0.9893, 0.905, 0.4936], ["Al", 0.2911, 0.7582, 0.4305], ["O", 0.1915, 0.2398, 0.4194], ["O", 0.3848, 0.0554, 0.3812], ["O", 0.4859, 0.3191, 0.4356], ["O", 0.4866, 0.5526, 0.642], ["O", 0.1604, 0.0495, 0.5013], ["Al", 0.6389, 0.8296, 0.7703], ["Al", 0.566, 0.4797, 0.3955], ["O", 0.5906, 0.8847, 0.6247], ["O", 0.8685, 0.0015, 0.5964], ["Al", 0.2437, 0.314, 0.8479], ["Al", 0.186, 0.2339, 0.4879], ["Al", 0.9748, 0.0099, 0.295], ["O", 0.8674, 0.2623, 0.506], ["Al", 0.007, 0.6456, 0.4559], ["Al", 0.2284, 0.1993, 0.6476], ["O", 0.6915, 0.2784, 0.2377], ["Ti", 0.7211, 0.0243, 0.3767], ["H", 0.7918, 0.3306, 0.2425], ["H", 0.4681, 0.376, 0.2226], ["H", 0.8714, 0.8737, 0.2142], ["H", 0.1837, 0.8573, 0.2722], ["H", 0.3527, 0.2965, 0.9233], ["H", 0.8694, 0.0193, 0.8854], ["H", 0.2614, 0.6042, 0.9063], ["H", 0.4648, 0.5313, 0.82]]}, "definitions": "The barrier for holes is the channel's valence edge less the insulator's, and that for electrons is the insulator's conduction edge less the channel's. By our own rule, the glass's valence edge passes over one filled level for every 20 anions, which in oxides usually puts it 0.2 to 0.7 eV under the highest, and with nitrogen can put it further. Its conduction edge passes over up to as many empty levels that are spread over fewer than ten atoms.", "run_times": ["r²SCAN and HSE06 on the channel in our DFT code, 2 runs (3 to 12 atoms): 22 to 28 s each on 16 vCPUs (AMD EPYC, Intel Xeon).", "melt, quench and vibrations of the glass with PET-MAD, 6 runs (114 atoms): 2,612 to 3,048 s each on 4 vCPUs (AMD EPYC).", "r²SCAN relaxation of the glass in our DFT code, 6 runs (114 atoms): 104 to 600 s each on 16 vCPUs (AMD EPYC, Intel Xeon).", "levels of the glass in our DFT code, once with HSE06 and twice with dielectric-dependent PBE0, 6 runs (114 atoms): 201 to 953 s each on 16 vCPUs (AMD EPYC).", "melt and quench of the film with PET-MAD, 16 runs (142 atoms): 2,264 to 2,552 s each on 4 vCPUs (AMD EPYC).", "relaxation of the sheet on the film with PET-MAD and D3, 16 runs (178 atoms): 269 to 775 s each on 4 vCPUs (AMD EPYC, Intel Xeon).", "r²SCAN+rVV10 relaxation of the stack in our DFT code, 16 runs (178 atoms): 60 to 148 s each on 16 vCPUs (AMD EPYC, Intel Xeon)."]}